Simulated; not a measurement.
{"property": "energy of a planar fault", "host": "ZnS", "host_structure": "zinc-blende", "fault": "intrinsic stacking fault on (1 1 1)", "condition": "2×10²⁰ free electrons per cm³", "series": ["The intrinsic stacking fault on (1 1 1) in zinc-blende ZnS, by free carriers"], "definition": "The energy is the excess over the perfect crystal, for each unit of the fault's area. The carriers have a uniform background of opposite charge in place of dopants, in the neutral crystal's lattice. The smearing weakens their binding, and a deep level can draw only on the carriers of this short cell.", "method": "r²SCAN, with plane waves and PAW, in a periodic cell of 28 atoms with no vacuum, and one fault in its 44 Å. The stacking defines the structure, so none was searched for. The atoms and the cell relaxed along the normal, keeping the threefold symmetry. The plane waves faded out smoothly about a cutoff of 360 eV, with Gaussian smearing of 0.1 eV, and energies are taken to zero width. It was relaxed on 13×13×1 k-points, and its energy is on 27×27×2. The DFT code's search for lower electronic states ran on each final structure, and included magnetic ones. HSE06, PBEsol and LDA repeated it as single points on r²SCAN's structures, at 300, 300 and 300 eV. The structures were scaled by 0.994 for PBEsol and 0.983 for LDA, which brings the pure host to that functional's own volume. HSE06 took the coarser mesh, and its energies add r²SCAN's change from that to the finer one. There is no spin–orbit coupling, and no vibration or temperature. Neighbours are listed out to 2.85 Å, or to 1.22 times the nearest one's distance if that is more.", "known_errors": "Against measured intrinsic, I2 and single Shockley faults in 20 semiconductors, the median error was 10% (6 mJ/m²) in r²SCAN, 11% in HSE06, 18% in PBEsol and 29% in LDA. r²SCAN missed by a factor of 1.7 to 4.6 in ZnO, where it was low, and in GaN, InN, BeO, ZnS and ZnSe, where it was high. Other stackings' energies weren't checked. Cells half as long again moved 14 faults' energies by 1.2 mJ/m² (0.5%) on average, and at most by 9 (2.5%). The effect of strain or of carriers hasn't been checked against measurements.", "fault_energy_mJ_per_m2": {"r2SCAN": 14.3, "HSE06": 7.5, "PBEsol": 14.6, "LDA": 18.2}, "agreement": "The methods agree on the sign. They span 10.7, or 78% of their mean size.", "at_the_fault_r2SCAN": {"energy_for_each_cell_of_the_plane_meV": 11.2, "area_of_that_cell_ang2": 12.58, "on_the_coarser_mesh_mJ_per_m2": 16.2, "expansion_along_the_normal_ang": 0.019, "layers_by_cubic_or_hexagonal_stacking": "cccccchhcccccc", "nearest_inequivalent_atoms": [{"element": "S", "height_ang": -3.51, "stacking": "cubic", "neighbours_ang": "4 Zn at 2.335", "bader_charge_e": -0.98}, {"element": "Zn", "height_ang": -2.73, "stacking": "hexagonal", "neighbours_ang": "4 S at 2.336", "bader_charge_e": 0.97}, {"element": "S", "height_ang": -0.39, "stacking": "hexagonal", "neighbours_ang": "4 Zn at 2.337", "bader_charge_e": -0.98}, {"element": "Zn", "height_ang": 0.39, "stacking": "hexagonal", "neighbours_ang": "4 S at 2.336", "bader_charge_e": 0.97}, {"element": "S", "height_ang": 2.73, "stacking": "hexagonal", "neighbours_ang": "4 Zn at 2.336", "bader_charge_e": -0.98}, {"element": "Zn", "height_ang": 3.51, "stacking": "cubic", "neighbours_ang": "4 S at 2.335", "bader_charge_e": 0.97}]}, "perfect_crystal_r2SCAN": {"space_group": "F-43m (216)", "unstrained_cell_to_which_the_indices_refer": {"a_ang": 5.39, "b_ang": 5.39, "c_ang": 5.39, "alpha": 90.0, "beta": 90.0, "gamma": 90.0}, "bulk_modulus_at_fixed_shape_and_sites_GPa": 79, "unstrained_gap_eV": 2.71, "atoms": [{"element": "S", "neighbours_ang": "4 Zn at 2.334", "bader_charge_e": -0.97}, {"element": "Zn", "neighbours_ang": "4 S at 2.334", "bader_charge_e": 0.96}]}, "structure_r2SCAN": {"space_group": "P3m1 (156)", "cell_ang": [[3.812, 0.0, 0.0], [1.906, 3.301, 0.0], [0.0, 0.0, 43.588]], "atoms_ang": ["Zn 0.000 0.000 -0.010", "S 0.000 0.000 2.324", "Zn 3.812 2.201 3.102", "S 3.812 2.201 5.436", "Zn 1.906 1.100 6.214", "S 1.906 1.100 8.549", "Zn 0.000 0.000 9.326", "S 0.000 0.000 11.661", "Zn 3.812 2.201 12.438", "S 3.812 2.201 14.773", "Zn 1.906 1.100 15.550", "S 1.906 1.100 17.885", "Zn 0.000 0.000 18.667", "S 0.000 0.000 21.006", "Zn 1.906 1.100 21.790", "S 1.906 1.100 24.127", "Zn 0.000 0.000 24.907", "S 0.000 0.000 27.240", "Zn 3.812 2.201 28.018", "S 3.812 2.201 30.352", "Zn 1.906 1.100 31.130", "S 1.906 1.100 33.464", "Zn 0.000 0.000 34.242", "S 0.000 0.000 36.576", "Zn 3.812 2.201 37.354", "S 3.812 2.201 39.688", "Zn 1.906 1.100 40.466", "S 1.906 1.100 42.800"]}, "run_times": ["r²SCAN relaxation of the perfect crystal, in the DFT code (2 atoms): 7 s on 8 vCPUs (AMD EPYC).", "r²SCAN relaxation of a fault, with single points of it and of the perfect crystal, in the DFT code (28 atoms): 1,091 s on 16 vCPUs (Intel Xeon Platinum 8259CL).", "HSE06 single points on r²SCAN's structures, in the DFT code (28 atoms): 407 s on 16 vCPUs (AMD EPYC).", "PBEsol search for the perfect crystal's volume, in the DFT code (2 atoms): 4 s on 8 vCPUs (AMD EPYC).", "PBEsol single points on r²SCAN's structures, in the DFT code (28 atoms): 257 s on 16 vCPUs (Intel Xeon 6975P-C).", "LDA search for the perfect crystal's volume, in the DFT code (2 atoms): 4 s on 8 vCPUs (AMD EPYC).", "LDA single points on r²SCAN's structures, in the DFT code (28 atoms): 257 s on 16 vCPUs (Intel Xeon)."]}